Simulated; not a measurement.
{"formula": "Zr3C2", "space_group": "C2/m", "property": "orbital make-up of the electronic states", "method": {"name": "r²SCAN, with Löwdin's projections of the states", "program": "our DFT code", "known_error": "In our tests on 61 crystals, our DFT code and VASP agreed within 0.05 eV on a centre and 1 point on a share nine times in ten, but another choice of orbitals often changes a share by 10 to 60% of itself, and typically moves a centre by 0.1 eV, or by 0.3 for an early metal's d and 0.7 for a metal's p."}, "notes": ["Our DFT code projects the states on free atoms' orbitals, made orthogonal by Löwdin's method, and our own script averages over energy, so counts and shares are approximate.", "A shell's centre is the mean energy of the middle 80% of its filled states, over all its element's atoms, and its marks are the means around their 10% and 90% points. Its count includes its share of the bonds, so a formally empty shell has one too.", "Energies are from the Fermi level, and states are counted down to −17 eV. A shell may have gaps between its marks, so its centre is a mean and needn't be a level. Weight in a distant band can pull a mark far out, and the centre too.", "Densities of states are of both spins, and are converged to about 5%, except beside narrow peaks and in dips. Those at the Fermi level are averaged over about 0.1 eV, so beside a steep edge they take in its tail.", "The rest of the states lies in shells that aren't named, such as most elements' outer s, or in no orbital, as between the atoms. Most metals' empty p shells aren't projected on, so their neighbours' counts and shares take in part of that weight."], "values": {"filled_shells": {"Zr 4d": {"electrons_per_atom": 2.8, "centre_eV": null, "lower_mark_eV": null, "upper_mark_eV": -0.5}, "C 2p": {"electrons_per_atom": 3.3, "centre_eV": -2.93, "lower_mark_eV": -4.3, "upper_mark_eV": -1.8}}, "states_at_the_fermi_level_per_eV_per_atom": 0.38, "mean_states_per_eV_per_atom_in_ranges_from_the_fermi_level": {"−1.5 to 0 eV": 0.53, "−0.3 to 0 eV": 0.38, "0 to 0.3 eV": 0.35, "0 to 1.5 eV": 0.4}, "shares_at_the_fermi_level_percent": {"Zr 4d": 85, "C 2p": 9, "the rest": 6}, "states_at_the_fermi_level_per_eV_per_atom_of_its_element": {"Zr 4d": 0.54, "C 2p": 0.081}}, "structure": {"cell": {"a": 5.784, "b": 9.998, "c": 5.787, "beta": 109.79}, "sites": [["Zr", "4i", 0.2645, 0, 0.7564], ["Zr", "8j", 0.2472, 0.3399, 0.7661], ["C", "2a", 0, 0, 0], ["C", "2d", 0, 0.5, 0.5], ["C", "4g", 0, 0.3343, 0]], "relaxed_in": "r²SCAN", "starting_structure": "a calculated one from the Open Quantum Materials Database"}, "ground_state": {"method": "r²SCAN", "program": "our DFT code", "energy_above_hull_meV_per_atom": 0, "magnetic_order": "none"}, "notes_on_the_results": {"notes": ["Part of Zr 4d lies far down, among the s bands, which pull its lower mark down to −7.4 eV, and can pull its centre too, which comes out at −2.38 eV, so neither is given as a value.", "Within 1.5 eV of the Fermi level the density of states, per eV and atom and averaged over about 0.1 eV, is highest (1.00) at −0.80 eV. It stays above half of that from −1.18 to −0.53 eV. Within 1.5 eV of the Fermi level it is lowest (0.088) at the lower end of that range."]}, "run_times": {"this_property": ["Our DFT code, r²SCAN single point with density of states (10 atoms, 448 k-points, 2,352-point k-mesh for the density of states): 26 s on 16 vCPUs (AMD EPYC)."]}}